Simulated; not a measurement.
{"material": "amorphous SiO₂/largely crystalline HfO₂ with an oxide layer of 50% Po and 50% Th", "family": "dipole layers between amorphous silica and largely crystalline hafnia", "design": {"dopant": "Th", "codopant": "Po", "share": 50}, "added_cations_1e14_per_cm2": {"Po": 3.63, "Th": 3.63}, "method": "Learned potentials made this structure. NEP89 quenched the two films, and PET-MAD relaxed them, and then, with every mass set to 25 u, melted the middle of the stack at 5000 K, held it at 3200 K for 4.5 ps, cooled it to 1400 K in 9 ps and then to 100 K, and relaxed it. r²SCAN at 500 eV (PAW, Γ point, dipole correction) then relaxed it for up to 12 steps, towards 0.12 eV/Å. Atoms tagged 0 stayed where the potentials put them, and those tagged 2 moved as one body. The undoped stacks' and crystalline oxides' values were calculated beforehand in the DFT code, with the same PAW files. A threshold shift is the vacuum step of a blank, which is the same stack with a layer of HfO₂, less this stack's.", "check_against_measurements": "This method missed its check: for six elements, differences between mean shifts were 0.32 V off, where 0.25 was allowed and predicting no change gives 0.44. That supports a large change's direction, and not its size. The other quantities are unchecked. No measured shift was compared for Po. No measured shift was compared for Th.", "limits": "There is no silicon channel, gate metal or fixed charge, and the layer was put at the interface by hand. The potentials have no explicit long-range electrostatics. PET-MAD's energies favour large dipoles more than r²SCAN's do, so it probably exaggerates differences between layers. The slab's free faces can set its gap. The melt's height is fixed by an assumed volume for each oxide, which the added thickness mostly repeats.", "note": "This is one small glass. Its step scatters from glass to glass by 0.6 to 1.2 V, depending on the layer, so only the mean of many is a prediction. A state's shares are as the DFT code divides it among the atoms, and another division would give other shares.", "zero_of_the_shifts": "The blank only adds HfO₂ to HfO₂, which should shift nothing, yet its vacuum step lies 0.26 ± 0.05 V from that of the stack with no layer, for an unknown cause. So the zero of these shifts is unsure by about that much, and those from the blank were mostly more negative than the measured ones.", "threshold_shift_of_all_cells_V": {"mean": -0.834, "standard_error": 0.07, "cells": 127, "mean_from_the_stack_with_no_layer": -0.569}, "r2SCAN": {"vacuum_step_hafnia_less_silica_eV": -0.526, "slab_gap_eV": 2.974, "highest_filled_state_shares": {"O": 0.96, "Si": 0.0, "Hf": 0.04, "Th": 0.0, "Po": 0.0}, "lowest_empty_state_shares": {"O": 0.48, "Si": 0.01, "Hf": 0.06, "Th": 0.02, "Po": 0.43}, "threshold_shift_V": -0.425, "largest_force_left_eV_per_angstrom": 0.115, "dopants": {"Po": {"effective_coordination_number": 4.35, "oxygen_bond_angstrom": 2.146, "share_of_its_oxygens_on_Si": 0.28, "share_of_its_oxygens_on_Hf": 0.67}, "Th": {"effective_coordination_number": 4.89, "oxygen_bond_angstrom": 2.296, "share_of_its_oxygens_on_Si": 0.3, "share_of_its_oxygens_on_Hf": 0.6}}, "Si_O_Si_bridges": 44, "oxygens_on_one_Si": 9, "O_O_bonds": 0}, "structure_from_the_learned_potentials": {"cell_angstrom": [10.5, 10.5, 30.0], "elements": "O O O O Si O O Si O O O Si O O Si O O Si O O O O O O O O O O Si O Si O Si O O Si O Si O O O O Si O Si O O Si O O Si Si Si O O Si O O O O O Si Si O Si Si O Si Si Si O O O O O O O O O O Hf Hf Hf Hf Hf O Hf O O Hf Hf O O O O O O O O Hf O O O Hf Hf O Hf O O Hf Hf O Hf O O Hf O O O O O O Hf O O Hf Hf Hf O O Hf Hf Hf O Hf O O O O O O O O O O Th O Po O O Po O O O Th Po O O O O O Th O O Th Po O O", "tags": "010000101011000010001100101101100111011101101010101010001111111000110110212121212221211122121222221122121221111222212111122112112111222211111221111111111111111111111111", "positions_angstrom": [[1.927, 1.31, 7.82], [7.724, 9.838, 9.752], [3.949, 4.829, 6.049], [0.362, 1.265, 5.699], [1.901, 1.433, 6.187], [4.692, 8.739, 5.564], [5.564, 6.654, 11.767], [2.369, 4.428, 6.178], [0.494, 0.717, 14.82], [0.579, 6.617, 7.622], [3.884, 6.816, 14.599], [4.242, 0.972, 13.542], [9.398, 4.539, 7.4], [5.057, 4.369, 8.249], [8.849, 8.543, 6.244], [2.846, 0.21, 5.672], [0.603, 9.444, 12.272], [0.757, 1.27, 8.936], [10.086, 7.746, 5.523], [2.122, 8.178, 6.044], [9.194, 1.194, 11.021], [9.506, 4.668, 14.094], [7.41, 8.107, 5.611], [7.438, 3.297, 8.625], [5.176, 2.609, 10.007], [5.612, 6.641, 6.858], [4.649, 7.912, 9.692], [3.052, 5.962, 11.075], [5.364, 5.053, 6.818], [9.446, 3.775, 11.625], [1.449, 2.204, 14.062], [6.166, 9.104, 7.683], [8.04, 3.655, 7.148], [2.746, 1.122, 14.16], [0.525, 5.308, 9.738], [8.418, 8.402, 9.37], [9.86, 1.13, 8.132], [10.232, 2.378, 11.374], [4.151, 1.249, 11.948], [0.684, 2.459, 10.036], [2.357, 2.89, 5.625], [6.686, 1.089, 11.472], [7.018, 6.195, 11.097], [6.804, 4.389, 6.337], [1.38, 6.223, 10.814], [1.598, 4.3, 7.634], [8.252, 0.92, 15.36], [5.981, 8.136, 6.375], [0.464, 2.001, 12.75], [1.528, 5.65, 5.424], [5.244, 1.202, 10.765], [9.491, 1.085, 6.544], [6.071, 3.763, 9.36], [8.904, 10.156, 6.093], [3.611, 9.394, 7.87], [0.962, 7.053, 6.105], [5.166, 2.077, 14.317], [9.714, 8.408, 10.294], [7.451, 7.184, 9.871], [0.998, 10.357, 9.756], [6.576, 4.76, 10.505], [7.97, 0.149, 11.157], [4.17, 7.246, 11.094], [8.875, 8.168, 7.818], [4.966, 9.235, 8.762], [0.256, 5.11, 8.138], [3.563, 8.348, 12.104], [9.589, 5.134, 12.538], [3.306, 9.262, 6.271], [0.628, 9.09, 10.714], [5.032, 0.015, 9.717], [8.444, 2.309, 6.324], [2.587, 6.544, 24.514], [2.553, 2.517, 20.354], [2.583, 1.294, 24.517], [0.503, 5.922, 12.168], [6.085, 8.984, 24.573], [0.892, 2.992, 15.472], [4.332, 1.334, 22.563], [8.314, 0.518, 18.548], [9.585, 5.172, 23.043], [4.335, 2.587, 24.147], [0.836, 7.836, 24.144], [7.678, 7.114, 16.728], [7.834, 7.836, 24.144], [4.436, 7.991, 19.722], [0.919, 1.414, 20.528], [9.603, 6.609, 16.369], [7.834, 1.336, 22.562], [0.835, 2.586, 24.145], [0.918, 5.76, 19.623], [2.586, 8.984, 24.576], [8.17, 9.68, 12.402], [0.836, 4.058, 22.756], [0.831, 1.335, 22.561], [2.585, 3.735, 24.574], [9.584, 6.54, 24.515], [7.832, 6.586, 22.56], [6.338, 4.462, 13.788], [0.899, 7.687, 16.655], [6.083, 6.543, 24.514], [9.585, 3.732, 24.568], [2.896, 8.15, 16.869], [2.587, 10.422, 23.048], [6.687, 4.282, 18.012], [6.085, 1.294, 24.517], [6.085, 5.173, 23.044], [1.561, 7.778, 10.387], [8.588, 8.121, 20.404], [9.506, 9.289, 19.16], [8.086, 1.533, 20.331], [7.834, 9.309, 22.757], [6.085, 10.423, 23.047], [9.586, 8.98, 24.568], [6.086, 3.734, 24.571], [7.979, 6.33, 20.484], [4.333, 6.584, 22.558], [6.979, 3.044, 19.518], [6.263, 2.697, 16.74], [4.35, 1.193, 18.747], [0.447, 7.679, 18.842], [4.335, 4.057, 22.757], [4.334, 7.835, 24.145], [9.696, 5.419, 20.821], [2.54, 10.385, 20.905], [7.835, 2.587, 24.145], [7.412, 10.274, 16.774], [3.777, 6.068, 16.846], [4.335, 9.307, 22.758], [2.503, 5.349, 20.929], [10.454, 4.712, 16.221], [4.226, 6.103, 20.185], [9.586, 10.422, 23.045], [0.839, 9.309, 22.758], [2.585, 5.172, 23.044], [7.834, 4.059, 22.756], [6.091, 5.522, 20.905], [3.937, 4.353, 15.834], [6.087, 0.664, 20.848], [7.781, 5.907, 18.521], [9.56, 0.029, 20.887], [9.585, 1.29, 24.517], [0.834, 6.583, 22.56], [0.345, 4.585, 18.175], [0.77, 8.197, 14.755], [4.16, 4.65, 13.676], [7.804, 8.622, 17.99], [4.654, 2.235, 20.528], [8.284, 6.056, 12.11], [1.631, 5.865, 16.135], [4.382, 1.783, 16.618], [5.873, 6.28, 16.63], [2.721, 6.195, 18.618], [4.84, 4.88, 18.565], [7.594, 3.056, 14.716], [3.097, 8.632, 14.09], [0.805, 0.053, 18.984], [9.811, 2.527, 20.237], [7.723, 8.71, 15.449], [4.729, 9.979, 13.944], [10.143, 9.546, 16.877], [9.608, 9.531, 14.047], [8.35, 4.143, 16.516], [5.439, 0.027, 16.705], [3.132, 9.536, 18.943], [0.47, 1.002, 16.876], [2.388, 3.479, 13.484], [2.412, 0.44, 16.977]]}, "structure_after_r2SCAN": {"cell_angstrom": [10.5, 10.5, 30.0], "elements": "O O O O Si O O Si O O O Si O O Si O O Si O O O O O O O O O O Si O Si O Si O O Si O Si O O O O Si O Si O O Si O O Si Si Si O O Si O O O O O Si Si O Si Si O Si Si Si O O O O O O O O O O Hf Hf Hf Hf Hf O Hf O O Hf Hf O O O O O O O O Hf O O O Hf Hf O Hf O O Hf Hf O Hf O O Hf O O O O O O Hf O O Hf Hf Hf O O Hf Hf Hf O Hf O O O O O O O O O O Th O Po O O Po O O O Th Po O O O O O Th O O Th Po O O", "tags": "010000101011000010001100101101100111011101101010101010001111111000110110212121212221211122121222221122121221111222212111122112112111222211111221111111111111111111111111", "positions_angstrom": [[1.927, 1.31, 7.82], [7.816, 9.889, 9.735], [3.949, 4.829, 6.049], [0.362, 1.265, 5.699], [1.901, 1.433, 6.187], [4.692, 8.739, 5.564], [5.584, 6.685, 11.774], [2.369, 4.428, 6.178], [0.613, 0.761, 14.695], [0.579, 6.617, 7.622], [4.084, 6.765, 14.614], [4.338, 0.996, 13.423], [9.398, 4.539, 7.4], [5.057, 4.369, 8.249], [8.849, 8.543, 6.244], [2.846, 0.21, 5.672], [0.642, 9.46, 12.196], [0.757, 1.27, 8.936], [10.086, 7.746, 5.523], [2.122, 8.178, 6.044], [9.184, 1.301, 11.014], [9.604, 4.724, 13.989], [7.41, 8.107, 5.611], [7.438, 3.297, 8.625], [5.204, 2.67, 10.047], [5.612, 6.641, 6.858], [4.649, 7.968, 9.744], [3.093, 5.962, 11.034], [5.364, 5.053, 6.818], [9.479, 3.86, 11.532], [1.556, 2.236, 13.964], [6.166, 9.104, 7.683], [8.04, 3.655, 7.148], [2.862, 1.16, 14.093], [0.559, 5.319, 9.728], [8.448, 8.428, 9.368], [9.86, 1.13, 8.132], [10.26, 2.455, 11.326], [4.124, 1.213, 11.833], [0.716, 2.488, 9.999], [2.357, 2.89, 5.625], [6.689, 1.082, 11.448], [7.031, 6.252, 11.085], [6.804, 4.389, 6.337], [1.437, 6.252, 10.764], [1.598, 4.3, 7.634], [8.408, 0.959, 15.248], [5.981, 8.136, 6.375], [0.504, 2.096, 12.691], [1.528, 5.65, 5.424], [5.266, 1.218, 10.709], [9.491, 1.085, 6.544], [6.089, 3.8, 9.357], [8.904, 10.156, 6.093], [3.611, 9.394, 7.87], [0.962, 7.053, 6.105], [5.245, 2.172, 14.124], [9.764, 8.35, 10.258], [7.433, 7.252, 9.866], [0.997, 10.356, 9.72], [6.606, 4.822, 10.473], [8.013, 0.196, 11.147], [4.168, 7.282, 11.134], [8.875, 8.168, 7.818], [4.966, 9.235, 8.762], [0.256, 5.11, 8.138], [3.519, 8.262, 12.216], [9.637, 5.209, 12.45], [3.306, 9.262, 6.271], [0.665, 9.075, 10.654], [5.09, 0.074, 9.617], [8.444, 2.309, 6.324], [2.75, 6.68, 24.315], [2.696, 2.629, 20.152], [2.746, 1.431, 24.318], [0.538, 6.018, 12.118], [6.248, 9.12, 24.374], [1.014, 3.037, 15.371], [4.495, 1.47, 22.364], [8.456, 0.59, 18.349], [9.749, 5.309, 22.844], [4.498, 2.723, 23.948], [1.0, 7.972, 23.945], [7.866, 7.15, 16.558], [7.997, 7.973, 23.945], [4.587, 8.105, 19.487], [1.06, 1.519, 20.33], [9.791, 6.708, 16.131], [7.998, 1.473, 22.363], [0.999, 2.722, 23.946], [1.069, 5.851, 19.488], [2.749, 9.12, 24.377], [8.266, 9.741, 12.387], [1.0, 4.194, 22.557], [0.994, 1.471, 22.362], [2.749, 3.872, 24.375], [9.747, 6.677, 24.316], [7.996, 6.722, 22.361], [6.466, 4.498, 13.646], [1.11, 7.703, 16.59], [6.247, 6.679, 24.315], [9.749, 3.868, 24.369], [3.104, 8.248, 16.705], [2.751, 10.559, 22.849], [6.854, 4.396, 17.81], [6.248, 1.43, 24.318], [6.248, 5.309, 22.844], [1.637, 7.797, 10.308], [8.698, 8.239, 20.217], [9.647, 9.374, 18.986], [8.225, 1.639, 20.118], [7.998, 9.446, 22.558], [6.248, 10.559, 22.848], [9.749, 9.117, 24.369], [6.249, 3.871, 24.372], [8.131, 6.437, 20.299], [4.496, 6.72, 22.358], [7.124, 3.158, 19.332], [6.378, 2.832, 16.529], [4.515, 1.417, 18.537], [0.551, 7.738, 18.68], [4.498, 4.193, 22.558], [4.498, 7.971, 23.946], [9.844, 5.533, 20.647], [2.75, 10.529, 20.699], [7.999, 2.723, 23.946], [7.509, 10.304, 16.61], [3.951, 6.03, 16.716], [4.498, 9.444, 22.559], [2.676, 5.467, 20.744], [10.596, 4.769, 16.076], [4.387, 6.239, 20.003], [9.75, 10.558, 22.846], [1.002, 9.445, 22.559], [2.749, 5.308, 22.845], [7.998, 4.195, 22.556], [6.244, 5.651, 20.701], [4.055, 4.279, 15.757], [6.234, 0.813, 20.641], [7.994, 5.984, 18.339], [9.717, 0.143, 20.688], [9.749, 1.426, 24.318], [0.997, 6.72, 22.361], [0.491, 4.699, 18.022], [1.135, 8.316, 14.673], [4.289, 4.659, 13.548], [7.936, 8.673, 17.809], [4.784, 2.375, 20.343], [8.322, 6.13, 12.066], [1.801, 5.908, 15.979], [4.517, 1.926, 16.4], [6.11, 6.197, 16.472], [2.829, 6.303, 18.422], [4.968, 4.968, 18.408], [7.728, 3.084, 14.566], [3.327, 8.643, 14.248], [0.975, 0.12, 18.801], [9.963, 2.62, 19.992], [7.84, 8.748, 15.286], [4.908, 10.053, 13.809], [10.313, 9.571, 16.72], [9.773, 9.528, 13.983], [8.528, 4.192, 16.372], [5.554, 0.13, 16.56], [3.375, 9.758, 18.731], [0.586, 1.037, 16.735], [2.495, 3.496, 13.356], [2.552, 0.587, 16.811]]}, "run_times": ["melt and quench of 2 cells with the learned potential PET-MAD, 64 runs (168 atoms): 4,283 to 6,099 s each on 4 vCPUs (AMD EPYC).", "r²SCAN relaxation, 128 runs (168 atoms): 510 to 3,477 s each on 16 vCPUs (AMD EPYC, Intel Xeon).", "HSE06 single point, 4 runs (168 atoms): 760 to 1,526 s each on 16 vCPUs (AMD EPYC, Intel Xeon)."]}